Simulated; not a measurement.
{"formula": "C18H20N2S2", "space_group": "P-1", "property": "effective masses", "method": {"name": "r²SCAN+rVV10 without spin–orbit coupling or phonons, as the bare bands' conductivity masses, averaged over each edge's carriers at 300 K", "program": "The DFT code and BoltzTraP2 26.3.1", "known_error": "We have no test on crystals of molecules or on bands as narrow as its electrons', whose masses depend strongly on the functional, and whose real carriers often hop as small polarons."}, "notes": ["A carrier's mass is the harmonic mean over directions.", "The distance to the next band is the least at one k-point, among the states within 0.1 eV of the edge.", "A density-of-states mass gives the effective density of states at 300 K, and can lie under the conductivity mass where a band isn't parabolic.", "Coordinates of k are in the reciprocal axes of the conventional cell.", "The remaining notes are on the crystal's structure and ground state.", "In a crystal of molecules, the gap in r²SCAN+rVV10 was typically 35 to 45% narrower than by G₀W₀ in our tests."], "structure": {"cell": {"a": 4.736, "b": 6.931, "c": 12.212, "alpha": 86.86, "beta": 85.13, "gamma": 75.97}, "sites": [["C", "2i", 0.0466, 0.4419, 0.0532], ["C", "2i", 0.2053, 0.2713, 0.5162], ["C", "2i", 0.2347, 0.7207, 0.8263], ["C", "2i", 0.2525, 0.0047, 0.331], ["C", "2i", 0.2578, 0.8559, 0.2589], ["C", "2i", 0.4023, 0.02, 0.8653], ["C", "2i", 0.406, 0.8672, 0.7945], ["C", "2i", 0.4211, 0.1433, 0.3061], ["C", "2i", 0.431, 0.8426, 0.1605], ["H", "2i", 0.0223, 0.5459, 0.1204], ["H", "2i", -0.0218, 0.2908, 0.4981], ["H", "2i", 0.1148, 0.0131, 0.4067], ["H", "2i", 0.1243, 0.7504, 0.2796], ["H", "2i", 0.2186, 0.3764, 0.5777], ["H", "2i", 0.2139, 0.6192, 0.7627], ["H", "2i", 0.2786, 0.3671, 0.0415], ["H", "2i", 0.2627, 0.0282, 0.9409], ["H", "2i", 0.294, 0.1211, 0.5485], ["H", "2i", 0.4299, 0.7285, 0.1035], ["N", "2i", 0.117, 0.7076, 0.9231], ["S", "2i", 0.4247, 0.3309, 0.3977]], "relaxed_in": "r²SCAN+rVV10", "starting_structure": "a measured one from the Crystallography Open Database"}, "values": {"electron_mass_mₑ": 6.0, "electron_masses_by_direction_mₑ": {"at 4° from the normal to the bc plane": 3.4, "at 4° from b": 5.5, "at 2° from the normal to the ab plane": 43}, "electron_density_of_states_mass_mₑ": 4.9, "effective_density_of_conduction_states_at_300_K_per_cm3": 2.7e+20, "conduction_bottom_at": "zone-boundary point k = (0, 0.5, 0.5)", "distance_to_the_next_conduction_band_eV": 0.11, "hole_mass_mₑ": 2.5, "hole_masses_by_direction_mₑ": {"at 30° from the normal to the bc plane": 1.7, "at 24° from b": 2.5, "at 11° from [1−11]": 5.5}, "hole_density_of_states_mass_mₑ": 2.4, "effective_density_of_valence_states_at_300_K_per_cm3": 9.4e+19, "valence_top_at": "zone-boundary point k = (0.5, 0, 0)", "distance_to_the_next_valence_band_eV": 0.02}, "ground_state": {"method": "r²SCAN+rVV10", "program": "dft", "energy_above_hull_meV_per_atom": 183, "magnetic_order": "none"}, "notes_on_the_results": {"notes": ["The remaining notes are on the crystal's structure and ground state.", "Its volume ends 8% smaller than in the measured structure from which it began. The calculation leaves out thermal and zero-point expansion."]}, "run_times": {"this_property": ["r²SCAN+rVV10 single point with band energies, 5 runs (42 atoms, 30 k-points): from 10 s (bands at 82 k-points) to 37 s (bands at 320 k-points) on 16 vCPUs, summing to 92 s.", "BoltzTraP2, band interpolation and Boltzmann transport (42 atoms, 4 bands, 363 irreducible k-points): 5 s on 4 vCPUs (AMD EPYC).", "Together these used 25 vCPU-minutes."]}}